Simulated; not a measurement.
{"formula": "Sc4Pt3Zn", "space_group": "R-3m", "property": "relaxed structure and formation energy", "method": {"name": "r²SCAN", "program": "our DFT code", "known_error": "On alloys and other crystals with few anions or none in our tests, it missed measured formation enthalpies by 0.05 eV per atom and volumes by 1.5% on average. Its competing phases and elements may have used any of our builds. Put on one zero, their energies agreed within 0.13 meV per atom in nine of ten, but about one magnetic run in fifty ended in another state."}, "notes": ["A learned potential took the relaxation's first steps, and DFT finished it. No distortion of lower symmetry was looked for, except any that an order of spins or orbitals brings, so the crystal may be unstable against one.", "The values with spin–orbit coupling rest on a further run, with no atom moved. All the others leave it out. In our tests on six compounds, our DFT code and VASP differed by 0.01 eV per atom on average in the coupling's effect on the formation energy.", "The hull is built from a list of measured and predicted phases of these elements, in the same method. Most of those were relaxed by a learned potential and then loosely by DFT, which in a few left the potential's cell as it was.", "In our tests the cohesive energies of 22 transition metals missed by 0.4 eV per atom on average, and a compound carries its elements' errors in proportion.", "The states at the Fermi level are averaged over about 0.1 eV.", "A label such as Sc1 counts that element's sites, in the structure's order.", "The formation energy is relative to hcp Sc (ferromagnetic in r²SCAN, unlike the real metal; the moments lower that metal by about 40 meV per Sc atom), fcc Pt and hcp Zn.", "Our list of phases has no other structure of this formula, so none was compared."], "structure": {"cell": {"a": 4.652, "c": 22.886}, "sites": [["Sc", "6c", 0, 0, 0.123], ["Sc", "6c", 0, 0, 0.3732], ["Pt", "3a", 0, 0, 0], ["Pt", "6c", 0, 0, 0.2447], ["Zn", "3b", 0, 0, 0.5]], "relaxed_in": "r²SCAN", "before_relaxation": {"source": "a calculated one from the Alexandria database", "space_group": "R-3m", "cell": {"a": 4.673, "c": 23.056}, "sites": [["Sc", "6c", 0, 0, 0.1227], ["Sc", "6c", 0, 0, 0.373], ["Pt", "3a", 0, 0, 0], ["Pt", "6c", 0, 0, 0.2444], ["Zn", "3b", 0, 0, 0.5]]}}, "values": {"formation_energy_eV_per_atom": -1.103, "energy_above_hull_meV_per_atom": 8, "cohesive_energy_eV_per_atom": 5.43, "band_gap_eV": 0.0, "states_at_fermi_level_per_eV_per_atom": 0.6, "unenhanced_sommerfeld_coefficient_mJ_per_K2_per_mol_of_atoms": 1.42, "density_g_per_cm3": 9.65, "volume_Å3_per_atom": 17.87, "magnetic_order": "none", "formation_energy_with_spin_orbit_eV_per_atom": -1.087, "band_gap_with_spin_orbit_eV": 0.0, "states_at_fermi_level_with_spin_orbit_per_eV_per_atom": 0.63, "dimensions_of_bonding": 3, "is_polar": false, "nearest_neighbours_Å": {"Sc–Pt": 2.79, "Sc–Zn": 2.87}, "neighbours": {"Sc1": "5 Pt (1 at 2.79, 3 at 2.80 and 1 at 2.81 Å), 3 Zn at 2.87 Å and 6 Sc (3 at 3.29 and 3 at 3.35 Å)", "Sc2": "7 Pt (3 at 2.84, 3 at 2.91 and 1 at 2.94 Å), 1 Zn at 2.90 Å and 6 Sc (3 at 3.25 and 3 at 3.29 Å)", "Pt1": "8 Sc (2 at 2.81 and 6 at 2.84 Å) and 6 Pt at 3.37 Å", "Pt2": "8 Sc at 2.79 to 2.94 Å, 3 Zn at 3.23 Å and 3 Pt at 3.37 Å", "Zn": "8 Sc (6 at 2.87 and 2 at 2.90 Å) and 6 Pt at 3.23 Å"}, "lowest_mixture_of_other_formulas": [{"formula": "Sc3Pt2Zn", "space_group": "P-3m1", "share_of_atoms": 0.75, "formation_energy_eV_per_atom": -1.042, "structure_is_by_analogy": true}, {"formula": "ScPt", "space_group": "Cmcm", "share_of_atoms": 0.25, "formation_energy_eV_per_atom": -1.32, "structure_is_from": "OQMD"}], "energy_above_that_mixture_meV_per_atom": 8}, "notes_on_the_results": {"notes": ["The ScPt in the mixture lies 15 meV per atom below a measured form, which is in space group Pm-3m (COD 1523662).", "The relaxed crystal is itself among the listed phases, one from Alexandria.", "No lower state came from starting with parallel or opposed spins."]}, "run_times": {"relaxation_and_ground_state": ["The learned potential PET-MAD, first guess at the structure, which DFT may not use (8 atoms): 11 s on 4 vCPUs (Intel Xeon).", "Our DFT code, r²SCAN single point, 10 runs: from 11 s (8 atoms, 64 k-points, spin-polarised) to 27 s (16 atoms, 128 k-points, spin-polarised, light settings) on 4 vCPUs (AMD EPYC), summing to 3.2 min.", "Our DFT code, r²SCAN single point, 2 runs (16 atoms, 128 k-points, spin-polarised, light settings): 17 to 21 s each on 16 vCPUs (AMD EPYC).", "Our DFT code, r²SCAN relaxation (8 atoms, 256 k-points, 5 steps): 21 s on 4 vCPUs (AMD EPYC).", "Our DFT code, r²SCAN single point with band energies (8 atoms, 338 k-points, bands at 154 k-points): 24 s on 4 vCPUs (AMD EPYC).", "Our DFT code, r²SCAN single point with density of states (8 atoms, 196 k-points, 1,568-point k-mesh for the density of states): 20 s on 4 vCPUs (AMD EPYC).", "Our DFT code, r²SCAN+SOC single point with density of states (8 atoms, 196 k-points, 1,568-point k-mesh for the density of states): 22 s on 16 vCPUs (AMD EPYC).", "Together these used 34 vCPU-minutes."]}}